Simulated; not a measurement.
{"material": "amorphous Si₉₂Ca₈ oxynitride with 76% N", "nominal_atomic_percent": {"Ca": 3.35, "N": 44.22, "O": 13.96, "Si": 38.47}, "how_its_cells_were_made": "The learned potential PET-MAD-S 1.6 cooled 6 melts of about 101 atoms (starting temperature 3600 to 4200 K) at 78 to 92 K/ps, with its pressure corrected to DFT's, to 45% of their starting temperature, and then to 300 K in a few ps. VASP, in r²SCAN+rVV10 without spin, then relaxed each glass's atoms and volume at 0 K. Springs kept the hot anions from pairing. So fast a quench leaves more disorder than a real glass has, and the composition may really crystallise or unmix.", "cell": "Number 3 of 6. One cell's values scatter about the glass's.", "atoms_in_the_cell": {"Ca": 3, "N": 42, "O": 14, "Si": 37}, "structure": {"method": "A learned potential's quench, last relaxed in r²SCAN+rVV10 by our DFT code.", "cubic_cell_side_angstrom": 10.182, "positions_angstrom": {"Ca": [[4.96, 0.81, 5.02], [9.66, 2.8, 2.72], [7.98, 8.71, 3.98]], "N": [[7.44, 0.0, 9.0], [4.45, 9.91, 9.41], [1.63, 3.72, 6.56], [5.77, 5.53, 8.67], [0.93, 6.74, 0.57], [9.41, 1.41, 0.45], [1.42, 5.45, 8.77], [1.39, 2.53, 3.99], [2.71, 4.39, 1.88], [4.75, 9.22, 2.0], [4.2, 4.14, 6.89], [1.02, 8.16, 5.56], [1.81, 5.56, 4.67], [5.47, 8.46, 4.69], [8.78, 6.05, 9.0], [4.02, 2.0, 3.13], [3.77, 7.28, 10.04], [2.23, 9.39, 1.04], [9.54, 0.21, 4.33], [7.48, 9.31, 1.59], [9.67, 5.75, 6.49], [2.2, 10.08, 3.77], [1.69, 7.99, 8.44], [5.49, 3.87, 1.62], [5.26, 2.48, 9.06], [9.8, 3.32, 8.19], [2.49, 3.19, 9.28], [7.36, 4.29, 7.33], [3.18, 7.34, 2.97], [8.71, 7.09, 1.78], [9.91, 9.22, 0.28], [5.01, 7.87, 7.56], [7.63, 3.5, 9.97], [9.27, 2.83, 5.52], [1.7, 1.81, 1.43], [1.2, 0.44, 8.85], [3.04, 9.48, 6.81], [7.5, 7.92, 6.68], [6.32, 1.28, 0.74], [9.41, 8.59, 7.85], [0.16, 3.96, 0.44], [6.01, 6.88, 2.42]], "O": [[3.33, 1.72, 7.32], [7.09, 1.24, 4.28], [5.57, 0.37, 7.33], [7.06, 5.72, 0.64], [7.64, 4.86, 3.06], [4.15, 4.85, 3.75], [6.37, 7.86, 9.94], [0.63, 8.28, 2.77], [1.11, 0.93, 6.15], [8.14, 0.55, 6.58], [9.24, 6.81, 4.25], [2.91, 6.48, 6.73], [0.04, 4.92, 2.86], [5.8, 5.96, 5.82]], "Si": [[6.07, 0.03, 1.74], [8.85, 6.97, 7.47], [4.45, 9.42, 7.76], [2.15, 0.64, 7.44], [2.2, 8.76, 2.66], [5.21, 7.07, 9.08], [0.83, 2.63, 5.49], [7.97, 9.44, 7.52], [0.4, 6.49, 5.19], [1.84, 3.42, 0.74], [5.89, 7.56, 6.09], [2.2, 7.95, 6.81], [5.85, 0.79, 9.07], [2.38, 1.55, 3.09], [4.85, 7.87, 3.19], [8.94, 4.04, 6.79], [8.36, 0.04, 0.3], [8.47, 1.25, 5.15], [0.07, 5.55, 9.85], [1.27, 3.87, 8.22], [6.39, 5.24, 2.07], [7.36, 5.02, 9.14], [5.78, 4.89, 7.06], [3.78, 8.97, 0.48], [1.01, 0.55, 0.45], [10.15, 7.86, 1.35], [0.84, 9.82, 4.86], [2.78, 4.95, 6.07], [0.46, 9.04, 8.85], [6.12, 2.91, 0.33], [4.12, 3.59, 2.63], [2.17, 6.8, 9.54], [2.72, 5.62, 3.2], [8.98, 5.83, 2.95], [7.12, 7.47, 1.17], [9.22, 2.91, 9.79], [3.86, 2.98, 8.22]]}}, "density": {"method": "The volume that VASP's r²SCAN+rVV10 gave after the learned potential's quench.", "known_error": "It was 4% from the measured density (root mean square) in 45 oxide glasses and dense films.", "g_per_cm3": 3.1}, "thermal_conductivity": {"method": "Calculated by the harmonic theory of Allen and Feldman, in r²SCAN+rVV10 without spin, by our plane-wave PAW DFT code. That relaxed the cell's atoms again at its volume, to 0.003 eV/Å, and found its force constants by perturbation theory, at 500 eV and Γ. They were interpolated to 4×4×4 wavevectors, with the long-ranged forces of the Born charges. A mode's diffusivity sums its couplings to the others by the heat flux, and we gave that sum's delta function a Gaussian's standard deviation of 1.8 meV, which is four spacings of the lower half of the modes. The modes have Bose–Einstein statistics, and the structure is frozen at every temperature. Anharmonicity, the long free paths of sound waves, any electrons' heat and a film's interfaces are left out.", "known_error": "It usually reads low, and it failed its check on films. For about 55 bulk oxide glasses at room temperature, it gave a median 0.8 of the measured value, and 0.65 to 1.1 for eight in ten. About a quarter of those were measured as diffusivities, which we multiplied by our own heat capacities. For 19 oxide and nitride films the median was 0.8 too, but that range was 0.5 to 1.6, and it predicted the changes between one laboratory's films no better than assuming none. In–Zn and In–Ga–Zn oxides read 0.45 to 0.75, and no oxide of Hf or Zr could be checked. Other temperatures are nearly unchecked, and the cold values can be much lower still, as Si₃N₄'s was at 100 K.", "cautions": ["Some of these results are doubtful; see the notes after them."], "at_300_k_w_per_m_k": 1.28, "along_x_y_and_z_at_300_k_w_per_m_k": [1.37, 1.37, 1.1], "by_temperature_w_per_m_k": {"100 K": 0.449, "150 K": 0.741, "200 K": 0.972, "250 K": 1.15, "300 K": 1.28, "400 K": 1.46, "500 K": 1.57, "600 K": 1.64}, "notes_on_the_results": {"cautions": ["In this cell, halving or doubling the Gaussian changes the value at 100 K by 12%."]}}, "dielectric_response": {"method": "Perturbation theory in r²SCAN+rVV10 by our DFT code, on a shifted 2×2×2 mesh, with the ions' part from the harmonic modes at Γ. One soft mode can dominate that part in a cell.", "known_error": "These weren't themselves checked against measurements. In 356 oxide cells both constants were a median 2% above those of a method in VASP, whose static constant erred by about 25% against measured oxides. That one was 1.6 to 1.8 times too high for five of nine films with much La or Zr, and only 0.4 to 0.6 of the four highest measured constants, those of Nb₂O₅, SrTa₂O₆, LaLuO₃ and a bismuth borate.", "electronic_dielectric_constant": 3.91, "static_dielectric_constant": 9.56, "mean_born_charges_e": {"Ca": 2.47, "N": -2.42, "O": -2.03, "Si": 3.31}}, "run_times": ["r²SCAN+rVV10 relaxation, perturbation theory with a field and Allen–Feldman sums in our DFT code (96 atoms): 354 s on 16 vCPUs (AMD EPYC)."]}